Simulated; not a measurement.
{"formula": "Ba2Ir3Al9", "space_group": "Cmcm", "property": "optical response and colour of a metal", "method": {"name": "r²SCAN", "program": "dft", "known_error": "In our tests on 21 metals, its reflectance near 633 nm missed the measured one by 4 percentage points in the median, but by 19 to 28 in copper, TiN and AuAl₂, and in an earlier test by 38 in VN."}, "notes": ["The spectrum is that of independent particles, without local fields or spin–orbit coupling. The free electrons' damping isn't calculated, but taken as 0.1 eV. The transitions between bands are smeared by 0.1 eV, and their lifetimes, which would smooth peaks and dips, are left out.", "A reflectance is a flat surface's at normal incidence, and the colour is that of its mirror reflection in daylight. They and ε are means over polarisations. The film is free-standing and has that mean ε, and the sunlight is AM1.5G. The sphere is far smaller than the wavelength, and a value for a range is a mean over photon energy.", "The lowest plasmon is taken as the first energy at which ε₁ rises through zero with an ε₂ under 2, or under 5 if that zero is sharp. The strongest peak of energy loss can lie far higher. Over 8 eV ε₁ often grazes zero, so the plasmon can be many eV wide, and another zero could have counted. Its energy hasn't been tested against measurement."], "values": {"unscreened_plasma_energy_of_free_electrons_eV": 3.05, "least_unscreened_plasma_energy_over_polarisations_eV": 1.21, "polarisation_of_plasmon_and_onset": "along b", "lowest_plasmon_eV": 13.95, "interband_onset_eV": null, "reflectance_percent": {"450 nm": 48, "550 nm": 46, "633 nm": 47, "650 nm": 46}, "permittivity_at_633_nm": {"ε1": 10, "ε2": 18}, "interband_ε2": {"0.5 eV": 30, "0.75 eV": 19, "1 eV": 16, "1.25 eV": 18, "1.5 eV": 18, "2 eV": 18, "3 eV": 17, "5 eV": 9.6}, "colour_CIELAB": {"L*": 74, "a*": 0, "b*": -1, "C*": 1}, "sunlight_absorbed_by_an_opaque_piece_percent": 51, "daylight_through_a_10_nm_film_percent": 24, "width_of_hyperbolic_range_eV": 0.02, "absorption_of_a_small_sphere_in_water_um2_per_um3": {"400 to 700 nm": 11, "700 to 1350 nm": 5.5}, "mean_interband_ε2_from_800_to_2500_nm": 20}, "structure": {"cell": {"a": 13.25, "b": 7.878, "c": 9.974}, "sites": [["Ba", "8g", 0.1464, 0.1868, 0.25], ["Ir", "4a", 0, 0, 0], ["Ir", "8e", 0.3337, 0, 0], ["Al", "4c", 0, 0.8698, 0.25], ["Al", "8f", 0, 0.3335, 0.5142], ["Al", "8g", 0.1162, 0.5873, 0.25], ["Al", "16h", 0.1703, 0.1606, 0.5676]], "relaxed_in": "r²SCAN", "starting_structure": "a guess, made by putting other elements into another crystal's structure, and relaxing or resizing it with learned potentials"}, "ground_state": {"method": "r²SCAN", "program": "dft", "energy_above_hull_meV_per_atom": 48, "magnetic_order": "none"}, "notes_on_the_results": {"notes": ["The free electrons' plasma energy is 3.05 eV (3.5 along a, 3.7 along b and 1.2 along c). The plasmon is given for light polarised along b, where the crystal conducts best. That polarisation's ε₁ first rises through zero at 1.02 eV, but with an ε₂ of 19 that is too damped to count as a plasmon. The lowest zero that is sharp, or has little loss, is the plasmon at 13.95 eV.", "For light polarised along b, the ε₂ of the transitions between bands is already over 1 at 0.3 eV, the lowest energy that is looked at, so no onset is given. A clear window, in which it stays under 1 just above the plasmon, is looked for only where the plasmon lies under 5 eV.", "At 633 nm, depending on the polarisation, it reflects 49% along a, 43% along b and 49% along c, a contrast of 6 points.", "The absorption of a small sphere of it in water has no strong, clear peak between 0.5 and 5 eV, but rises to 54 μm² per μm³ by 5 eV. The sphere's plasmon needs ε₁ near −3.5 and a small ε₂.", "From 2.99 eV to 4.10 eV, ε₁ is negative for one polarisation and positive for another, and that is the widest of several such stretches. But to count as hyperbolic it has to be larger in size than ε₂ in both, and no such range is 0.05 eV wide. Within that stretch it comes nearest at 3.54 eV, where ε is 1.1 + 12i along a, 2.5 + 16i along b and −2.5 + 15i along c."]}, "run_times": {"this_property": ["r²SCAN single point with independent-particle optics (28 atoms, 144 k-points, 72-point k-mesh for the optics, 301 bands, k·p interpolation between the k-points): 51 s on 16 vCPUs (AMD EPYC)."]}}